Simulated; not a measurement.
{"formula": "CaRuO3", "space_group": "Cmcm", "property": "relaxed structure and formation energy", "method": {"name": "r²SCAN", "program": "dft", "known_error": "On oxides and halides in our tests, it missed measured formation enthalpies by 0.07 eV per atom and volumes by 1% on average. Its competing phases and elements may have used any of our builds. Put on one zero, their energies agreed within 0.13 meV per atom in nine of ten, but about one magnetic run in fifty ended in another state."}, "notes": ["A learned potential took the relaxation's first steps, and DFT finished it. No distortion of lower symmetry was looked for, except any that an order of spins or orbitals brings, so the crystal may be unstable against one.", "The hull is built from a list of measured and predicted phases of these elements, in the same method. Most of those were relaxed by a learned potential and then loosely by DFT, which in a few left the potential's cell as it was.", "In our tests the cohesive energies of 22 transition metals missed by 0.4 eV per atom on average, and a compound carries its elements' errors in proportion.", "A label such as O1 counts that element's sites, in the structure's order.", "The formation energy is relative to fcc Ca, hcp Ru and O₂ molecules.", "Its gap is called direct or indirect in the zone of the magnetic cell, which is twice as large as the crystal's primitive cell and folds its bands.", "The calculation leaves out spin–orbit coupling, which is strong on Ru, and can change or remove the moments, and with them the order and any gap.", "r²SCAN can choose the wrong magnetic order, or give one to a crystal that really has none."], "caution": "Some of these results are doubtful; see the notes after them.", "structure": {"cell": {"a": 3.132, "b": 9.772, "c": 7.289}, "sites": [["Ca", "4c", 0, 0.2499, 0.25], ["Ru", "4a", 0, 0, 0], ["O", "4c", 0, 0.929, 0.25], ["O", "8f", 0, 0.3728, 0.5514]], "relaxed_in": "r²SCAN", "before_relaxation": {"source": "a calculated one from the Alexandria database", "space_group": "Cmcm", "cell": {"a": 3.184, "b": 9.823, "c": 7.338}, "sites": [["Ca", "4c", 0, 0.2501, 0.25], ["Ru", "4a", 0, 0, 0], ["O", "4c", 0, 0.928, 0.25], ["O", "8f", 0, 0.3745, 0.5534]]}}, "values": {"formation_energy_eV_per_atom": -2.072, "energy_above_hull_meV_per_atom": 0, "cohesive_energy_eV_per_atom": 5.45, "band_gap_eV": 0.39, "gap_is_direct": false, "least_direct_gap_eV": 0.42, "density_g_per_cm3": 5.63, "volume_Å3_per_atom": 11.16, "magnetic_order": "antiferromagnetic", "kind_of_order_is_decided_in_this_method": true, "net_moment_μB_per_formula_unit": 0.0, "dimensions_of_bonding": 3, "is_polar": false, "nearest_neighbours_Å": {"Ru–O": 1.95, "Ca–O": 2.35}, "neighbours": {"Ca": "8 O (2 at 2.35, 4 at 2.45 and 2 at 2.50 Å) [1 more O at 3.14 Å]", "Ru": "6 O (2 at 1.95 and 4 at 2.03 Å) [RuO₆ octahedron, angles 79 to 101°]", "O1": "2 Ru at 1.95 Å (138° apart) and 2 Ca at 2.35 Å", "O2": "2 Ru at 2.03 Å (101° apart) and 3 Ca (2 at 2.45 and 1 at 2.50 Å)"}, "shortest_distances_of_other_pairs_Å": {"Ca–Ru": 3.05, "Ca–Ca": 3.13, "Ru–Ru": 3.13}, "lowest_mixture_of_other_formulas": [{"formula": "Ca3Ru2O7", "space_group": "Cmc2_1", "share_of_atoms": 0.8, "formation_energy_eV_per_atom": -2.258, "structure_is_from": "the Materials Project"}, {"formula": "RuO2", "space_group": "P4_2/mnm", "share_of_atoms": 0.2, "formation_energy_eV_per_atom": -1.193, "structure_is_from": "the Materials Project"}], "energy_above_that_mixture_meV_per_atom": -26}, "measured": ["Measured on CaRuO3 (Pnma): band gap 0 eV (a metal, no gap).", "Measured on CaRuO3 (Pnma): volume 11.29 Å³/atom (diffraction)."], "notes_on_the_results": {"notes": ["Through its 8 O, Ca shares faces with 2 Ca, edges with 4 Ca and 6 Ru, and corners with 4 Ru. Through its 6 O, Ru shares edges with 6 Ca and 2 Ru, and corners with 4 Ca and 2 Ru (Ru–O–Ru 138°).", "Another structure of this formula, a measured one (COD 1533864) in space group Pnma, lies 4 meV per atom below the crystal, which counts as a tie, and its volume is about 2% larger.", "Without a U, the gap in r²SCAN of a compound with moments on an open d shell can be several times too narrow."]}, "run_times": {"relaxation_and_ground_state": ["The learned potential PET-MAD, first guess at the structure, which DFT may not use (10 atoms): 11 s on 4 vCPUs (Intel Xeon).", "r²SCAN single point, 5 runs (10 atoms): from 7 s (288 k-points, light settings) to 15 s (320 k-points, spin-polarised, light settings) on 4 vCPUs (AMD EPYC), summing to 55 s.", "r²SCAN single point, 12 runs (spin-polarised): from 5 s (10 atoms, 288 k-points, light settings) to 16 s (40 atoms, 72 k-points, light settings) on 16 vCPUs (AMD EPYC), summing to 2.1 min.", "r²SCAN relaxation, 3 runs (spin-polarised): from 11 s to 16 s (both of those: 20 atoms, 80 k-points, 6 steps) on 16 vCPUs (AMD EPYC), summing to 42 s.", "r²SCAN single point with band energies, 2 runs (20 atoms, 180 k-points, spin-polarised): 12 s (bands at 32 k-points) and 29 s (bands at 176 k-points) on 16 vCPUs (AMD EPYC).", "Together these used 60 vCPU-minutes."]}}